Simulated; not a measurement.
{"step": "Si2Cl6* → 2 SiCl3*", "covered_by": "Cl*, 12 in the cell, or 8.8 a nm²", "face": "C54-TiSi₂(111)", "about": "Part of a network of reactions for the thermal atomic layer deposition of TiSi2 on itself. The slab was cut from the crystal at rev-vdW-DF2's lattice (a = 4.805, b = 8.267, c = 8.541 Å), and is 6.9 Å thick, with its lowest 42% of atoms held and Si outermost. In rev-vdW-DF2 it had the lowest surface energy of 26 endings of 9 low-index faces that aren't polar, each in its smallest cell, at chemical potentials midway between those of the film's equilibria with its two neighbouring solids. In rev-vdW-DF2's tests of this slab with Cl, CO and an adatom, a finer k-mesh than the energies' moved an energy of adsorption by up to 0.01 eV (1.1%), a wider cell (where the site was the same) by 0.006 eV (0.5%), and more held layers by 0.04 eV (3.5%), where the percentages are of those energies' mean size. The film is taken to be this form of the crystal, though it may grow in another, or be amorphous.", "method": "Plane-wave PAW DFT in our DFT code. rev-vdW-DF2 made the structures and vibrations, from starts that learned potentials proposed, and r²SCAN+rVV10, optB88-vdW and RPBE are single points on those structures. optB88-vdW is close kin to rev-vdW-DF2, so their agreement shows little. RPBE has no dispersion, so it binds large fragments too weakly, to the slab and to each other. A star marks what is adsorbed. Energies are electronic, with no zero-point energy unless they say so. PET-MAD ran with D3 dispersion. The slab is Ti24Si48, with its lowest 30 atoms held, in a cell of 1.36 nm² by 30 Å, with a dipole correction. Its k-mesh is 2×2 shifted for structures and 3×3 for energies, which are extrapolated from a Gaussian smearing of 0.2 eV. Each energy had a search for lower electronic states. rev-vdW-DF2's also tested for a magnet, and the other methods have spin only where it found one. In a bond or a structure the slab's atoms are marked (s) and the layer's (l), and z is from the slab's highest atom under the layer alone. Atoms count as bonded within 1.22 times the sum of their covalent radii plus 0.1 Å, and hollows of different stacking aren't told apart. Wavenumbers are with the slab held still, so by the reduced mass the stretch of a bond to one of its atoms is too low, by up to about half where that atom is much the lighter. The layer is held still too, so the stretch of a heavy atom's bond to one of its light atoms can be several times too low. The layer's copies are spectators, and whatever the equation names is added to them. Every structure has that same count, which stay whole on the slab but are arranged anew, and its energy is taken against the layer alone, as its own search arranged it, which needn't be the lowest way. What is added can squeeze the spectators into the rest of a small cell, which can cost more than on a wide face at this coverage. Only a metal atom that is added, bare or in a complex, may bond to spectators, and not if one of its ligands is their like. Any other bond to one counts as another species, and so as another step. Whether such a layer would form, or last at a process's temperature, isn't tested here. Each reactant and product is at its lowest found, in a cell of its own with the whole layer. But Si2Cl6* was sought by landing the free molecule, so a lower form may lie behind a barrier. A path may pass through such a form, and the values still count from the given one.", "the_layer_alone_in_rev-vdW-DF2": {"copies_by_their_bonds": {"Cl to 1 Si and 1 Ti": 5, "Cl to 1 Si": 5, "Cl to 1 Si and 2 Ti": 2}, "it_rebuilds_the_face": "It moves atoms of the slab by up to about 1.8 Å."}, "search": "The learned potential PET-MAD began 36 scans and 80 guesses with the bonds half made, and refined the lowest.", "known_errors": ["Against 15 barriers of small molecules on Ru, Rh, Ir and NiAl, derived from measurements (three are those of functionals that match molecular beams, one of them RPBE), the mean absolute error was 0.41 eV (46% of the mean size) in rev-vdW-DF2, 0.50 (55%) in r²SCAN+rVV10, 0.35 (39%) in optB88-vdW and 0.16 (18%) in RPBE. On average rev-vdW-DF2 put the 7 from the gas 0.56 eV (77%) too low, the 5 splittings on the surface 0.29 eV (31%) too low and the 3 recombinations 0.28 eV (22%) too high. In rev-vdW-DF2, 29 differences between them of over 0.2 eV (0.87 on average) were 58% off, and 86% had the right sign. So rev-vdW-DF2 missed our pass mark (0.2 eV and 25%, with differences under 50% off and 85% right in sign). RPBE met it. Trends between faces are barely tested. No measured case had a halogen, a precursor or a large ligand, or was on Mo or a silicide.", "That check is of clean faces. Among spectators only two values were checked, water's binding among O on Ru and CO's barrier to burning among O on Rh (with 0.44 of a layer, against the measured 0.5), and the mean absolute error was 0.18 eV (20% of the mean size) in rev-vdW-DF2, 0.33 (37%) in r²SCAN+rVV10, 0.18 (21%) in optB88-vdW and 0.27 (30%) in RPBE. These are too few for a pass.", "A lower arrangement may exist. A fragment that is no step's reactant has seldom had such a start.", "Of 161 random states and tops on covered faces, a search twice as long from another seed found one lower by over 0.1 eV for 29 (18%), by 1.12 eV at most, and only a higher one for 25. It found one for 1 of the 2 that had none.", "In 14 random cases with no spin in the narrower cells, VASP's r²SCAN+rVV10 gave the saddles' heights over their two ends within 0.008 eV of this program's on average (1.0% of their mean size), and 0.04 eV at worst."], "outcome": "Its barrier is unknown, which doesn't show that the step is slow. The search with the potential found no path from these reactants to these products. That may mean that the layer leaves it no room or reacts with it, or only that the search failed.", "notes_on_the_results": {"doubts": ["Si2Cl6*, with the layer, moves an atom of the slab by about 1.9 Å, so it doesn't simply lie on the face as that was cut."]}, "run_times": ["a search for a fragment's layers with the learned potential PET-MAD (96 atoms): 2,036 s on 16 vCPUs (AMD EPYC).", "anneals by molecular dynamics, and relaxations with a learned potential, and not DFT (84 atoms): 110 s on one shared H100.", "relaxations with a learned potential, and not DFT (84 atoms): 1 s on one shared H100.", "rev-vdW-DF2 relaxation of a slab in our DFT code, 4 runs (84 atoms): 70 to 115 s each on 16 vCPUs (AMD EPYC).", "rev-vdW-DF2 single point on a slab in our DFT code, with a search for lower electronic states (84 atoms): 326 s on 16 vCPUs (AMD EPYC).", "a search for a fragment's poses with the learned potential PET-MAD (80 atoms): 564 s on 16 vCPUs (AMD EPYC).", "a search for a step's saddles with the learned potential PET-MAD, 2 runs (80 to 92 atoms): 3,140 to 3,281 s each on 16 vCPUs (AMD EPYC, Intel Xeon).", "a search for a fragment's poses among spectators with the learned potential PET-MAD (92 atoms): 771 s on 16 vCPUs (AMD EPYC)."]}